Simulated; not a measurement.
{"formula": "SnS2", "space_group": "P-3m1", "property": "the elastic constants, and the bulk, shear and Young's moduli", "method": {"name": "small strains, starting from the crystal as relaxed in r²SCAN+rVV10", "program": "our DFT code", "run_in": "r²SCAN+rVV10", "as_run": ["Our DFT code strained the relaxed crystal, in r²SCAN+rVV10."], "by_quantity": ["bulk modulus: r²SCAN+rVV10, Hill's mean"], "in_general": "The cell is strained slightly along each independent direction, its atoms are relaxed, and the elastic constants are read from the stresses, in the ground state's own method and magnetic order. The moduli are Hill's means for a dense polycrystal at 0 K. They say how a perfect crystal gives at first, and nothing of when it yields or breaks. Our DFT code, VASP or ABINIT gives the forces and stresses, and our own scripts fit the constants to them. Outside our DFT code they also relax the atoms, and they correct VASP's stress for its cutoff."}, "notes": ["Our DFT code strained the relaxed crystal, in r²SCAN+rVV10."], "caution": "Some of these results are doubtful; see the notes after them.", "values": {"bulk_modulus_in_GPa": 36, "shear_modulus_in_GPa": 23, "Young's_modulus_in_GPa": 56}, "structure": {"cell": {"a": 3.661, "c": 5.965}, "sites": [["Sn", "1a", 0, 0, 0], ["S", "2d", "1/3", "2/3", 0.2455]], "relaxed_in": "r²SCAN+rVV10", "starting_structure": "a measured one from the Crystallography Open Database"}, "notes_on_the_results": {"notes": ["Elastic constants in GPa (atoms relaxed under strains of about 1%, x along a and y in the plane of a and b): C₁₁ = 135, C₁₂ = 35.9, C₁₃ = 11.4, C₃₃ = 28.3, C₄₄ = 9.1, C₁₄ = −1.0.", "A polycrystal, by Hill's mean: bulk modulus 35.7 GPa, shear modulus 22.6 GPa, Young's modulus 56.0 GPa, Poisson's ratio 0.24. The crystal is so anisotropic that the mean is only a rough guide, since Reuss's and Voigt's bounds put the bulk modulus between 25.2 and 46.3 GPa and the shear modulus between 15.6 and 29.6 GPa."]}, "run_times": {"this_calculation": ["Our DFT code, r²SCAN+rVV10 relaxation in a fixed cell for the elastic constants, 5 runs (3 atoms, 288 k-points): from 7 s (1 step) to 26 s (4 steps) on 4 vCPUs (Intel Xeon 6975P-C), summing to 81 s."]}}